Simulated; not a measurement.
{"formula": "Gd2RuB6", "space_group": "Pbam", "property": "electric field gradients and quadrupole couplings", "method": {"name": "r²SCAN", "program": "dft", "known_error": "In our tests on 74 crystals, none a known magnet or with a U, 83 quadrupole couplings lay typically 10% from the measured ones, but small ones can be far off, and in four salts with nearly degenerate d orbitals Fe's Mössbauer splittings were mostly 1.6 to 3 times too large."}, "notes": ["The gradients are for atoms at rest. Vzz is the tensor's principal value of largest size. A coupling is the size of eQVzz/h, for the isotope's tabulated quadrupole moment Q (Stone, IAEA, INDC(NDS)-0833, 2021). A site's number counts its element's sites in the structure's order.", "Spin–orbit coupling is left out, which can move the gradients at and beside Gd. In our tests it moved some heavy elements' by next to nothing, and Bi's in Bi₂Se₃ by over half.", "The gradient at Gd1 and Gd2 is less sure than the known error says: in our tests on three metals, Gd's was 0.4 to 1.6 times the measured one.", "The gradients are those of the magnetic state, whose order, uneven filling of the orbitals or slight distortion can give a site a gradient or an asymmetry that the structure's symmetry forbids. Where it makes a site's atoms differ, the largest is given. An NQR line leaves out the hyperfine field of that order, which would split it.", "The remaining notes are on the crystal's structure and ground state.", "r²SCAN can choose the wrong magnetic order in a metal."], "caution": "Some of these results are doubtful; see the notes after them.", "values": {"sites": {"Gd1": {"Vzz_1e21_V_per_m2": -4.24, "asymmetry": 0.93, "isotope": "155Gd", "quadrupole_coupling_size_MHz": 130, "highest_NQR_line_MHz": 73.9}, "Gd2": {"Vzz_1e21_V_per_m2": -6.55, "asymmetry": 0.15, "isotope": "155Gd", "quadrupole_coupling_size_MHz": 201, "highest_NQR_line_MHz": 101}, "Ru": {"Vzz_1e21_V_per_m2": -2.88, "asymmetry": 0.37, "isotope": "101Ru", "quadrupole_coupling_size_MHz": 32.0, "highest_NQR_line_MHz": 9.36}, "B1": {"Vzz_1e21_V_per_m2": 0.49, "asymmetry": 0.84, "Vzz_axis": "along c", "isotope": "11B", "quadrupole_coupling_size_MHz": 0.48, "highest_NQR_line_MHz": 0.267}, "B2": {"Vzz_1e21_V_per_m2": 0.78, "asymmetry": 0.16, "Vzz_axis": "along c", "isotope": "11B", "quadrupole_coupling_size_MHz": 0.761, "highest_NQR_line_MHz": 0.382}, "B3": {"Vzz_1e21_V_per_m2": 1.11, "asymmetry": 0.07, "Vzz_axis": "at 66° to its shortest bond (to B)", "isotope": "11B", "quadrupole_coupling_size_MHz": 1.09, "highest_NQR_line_MHz": 0.547}, "B4": {"Vzz_1e21_V_per_m2": 1.06, "asymmetry": 0.43, "Vzz_axis": "along c", "isotope": "11B", "quadrupole_coupling_size_MHz": 1.04, "highest_NQR_line_MHz": 0.535}, "B5": {"Vzz_1e21_V_per_m2": -0.77, "asymmetry": 0.92, "Vzz_axis": "at 14° to its shortest bond (to B)", "isotope": "11B", "quadrupole_coupling_size_MHz": 0.758, "highest_NQR_line_MHz": 0.429}, "B6": {"Vzz_1e21_V_per_m2": 0.74, "asymmetry": 0.18, "Vzz_axis": "along c", "isotope": "11B", "quadrupole_coupling_size_MHz": 0.727, "highest_NQR_line_MHz": 0.365}}}, "structure": {"cell": {"a": 9.217, "b": 11.56, "c": 3.696}, "sites": [["Gd", "4g", 0.0556, 0.1265, 0], ["Gd", "4g", 0.1755, 0.4133, 0], ["Ru", "4g", 0.1383, 0.6786, 0], ["B", "4h", 0.014, 0.287, 0.5], ["B", "4h", 0.0543, 0.5681, 0.5], ["B", "4h", 0.1152, 0.9681, 0.5], ["B", "4h", 0.1334, 0.8135, 0.5], ["B", "4h", 0.21, 0.232, 0.5], ["B", "4h", 0.2464, 0.5801, 0.5]], "relaxed_in": "r²SCAN", "starting_structure": "a calculated one from the Open Quantum Materials Database"}, "ground_state": {"method": "r²SCAN", "program": "dft", "energy_above_hull_meV_per_atom": 0, "magnetic_order": "ferromagnetic", "kind_of_order_is_decided_in_this_method": false}, "notes_on_the_results": {"notes": ["By Löwdin's projections, B2's p orbital along the axis of Vzz holds 0.82 electrons, and the two across it 0.85 each on average; B3's p orbital along the axis of Vzz holds 0.74 electrons, and the two across it 0.90 each on average; B4's p orbital along the axis of Vzz holds 0.80 electrons, and the two across it 0.87 each on average. These counts move charge from anions to cations, so they compare only between sites with like neighbours, and to about 0.03 electron. In our tests an imbalance of under 0.2 electron followed the gradient poorly.", "At Gd1, Gd2 and Ru, a coarser mesh of k-points may change the gradient by up to a quarter, or by 0.04 × 10²¹ V/m² where it is small.", "Where the asymmetry is near 1, Vzz's sign and axis say little.", "The remaining notes are on the crystal's structure and ground state.", "The magnetic order is undecided, since the lowest states are too close to rank with confidence."]}, "run_times": {"this_property": ["r²SCAN single point with electric field gradients, 2 runs (36 atoms, spin-polarised): 69 s (144 k-points) and 2.1 min (240 k-points) on 16 vCPUs (AMD EPYC).", "r²SCAN single point (36 atoms, 216 k-points, spin-polarised): 2.0 min on 16 vCPUs (AMD EPYC).", "Together these used 85 vCPU-minutes."]}}